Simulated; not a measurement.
{"property": "XPS core-level shifts at a defect", "host": "anatase TiO₂", "formula": "TiO2", "space_group": "I4_1/amd", "defect": "an interstitial H", "symbol": "H_i(+1)", "charge": 1, "series": ["Core-level shifts of the host's atoms around an interstitial guest in anatase TiO₂"], "method": "Every value is calculated by DFT, and not measured, in the plane-wave PAW program VASP 6.6.1. The cell has 162 sites, on a lattice from r²SCAN in our DFT code, with one mean-value k-point, a cutoff of 410 eV and the PAW files H, O and Ti_sv. The start is the lowest state of this charge in an earlier search of many sites, shapes and spins, in r²SCAN and HSE06. Its relaxation is in the meta-GGA r²SCAN, as a closed shell. That state's bonds, charges and core levels are used to choose at most three atoms, within 5.5 Å of the defect. On that structure, r²SCAN, the screened hybrid HSE06 and the GGA PBEsol give each one's binding energy as the difference of two total energies (ΔSCF), without and with a whole core hole. Its electron leaves the cell, the valence electrons relax, and the atoms and the other core electrons are held. The hole has no spin, and there is no spin–orbit coupling. Such an energy holds a constant of the PAW file, so only its shift is given, from a reference in the same supercell. Our own code aligns each cell with the perfect one by its far atoms' core levels, and takes out the potential of a charged defect's images, as Kumagai and Oba's point charges (Phys. Rev. B 89, 195205) in the crystal's calculated static permittivity. Bader charges are from critic2, with the smooth valence density summed in the whole density's basins, so they can differ from all-electron ones. The warm-ups start from neutral atoms' density, which in a charged cell draws a harmless warning from VASP's mixer (BRMIX).", "definitions": "A positive shift is to a higher binding energy. It's that between two peaks of one sample, with one Fermi level, in the limit of few defects. A defect that moves the Fermi level also moves all the peaks together, which isn't counted. A charged defect's own potential is counted, with no screening by free carriers or by a nearby defect of the other sign. The initial-state part is from the Kohn–Sham core level in the ground state, and the screening part is the rest, which is negative where the electrons screen the hole better than at the reference. The final state is the one that an SCF with a closed shell reached, and there are no satellites, widths or intensities. Few atoms lie beside a dilute defect, so a shift doesn't show that its peak could be seen. A small v is a vacancy.", "lab_check": "This method missed its lab check, whose mark was a mean miss of 25%. On 36 shifts of a host's atom with one or two known bonds changed, r²SCAN's mean miss was 0.63 eV, or 56% of the measured shifts' mean size (59% in HSE06 and 52% in PBEsol). Of the 34 that were measured at 0.3 eV or more, it gave 33 the right sign and 1 almost no shift, but it gave the smaller shift of Si–H in silicon the wrong sign. All are lines of O, C, Si, Ge or As, so no metal's line was checked, and none was measured at a lone defect in a bulk crystal. They are of the same bond at a surface, at an interface or in a film, where its strain, screening and charge differ. Our shift was too large in 13 of the 14 where our defect was charged (mostly O–H), and too small in 15 of the 22 where it was neutral. On 6 shifts between two forms of a guest, mostly in heavily doped or implanted samples, r²SCAN's mean miss was 2.55 eV (89%), with every sign right. Most of that miss is from two shifts in SiO₂ between forms of opposite charge, which it made about 2.5 times too large.", "known_error": "In our tests in r²SCAN, a cell about twice as large moved 35 shifts at 16 charged defects by a mean 0.02 eV (1.5% of their mean size) and at most 0.08, and 12 shifts at 6 neutral ones by a mean 0.04 eV (6%) and at most 0.15, at a deep defect in silicon. A cutoff of 600 eV with harder PAW files for the light elements moved 20 shifts by a mean 0.01 eV (0.7%). Like atoms' core levels in the perfect cells differ by up to 0.04 eV, and mostly by under 0.01, so a shift of under 0.1 eV means little. Searching 61 defects again, with three times the random moves, found a lower state at 7 of their 183 stable charges (4%).", "notes": ["H has no core level.", "In the lab check, r²SCAN gave this defect's O with 1 H at 0.98 Å and 3 Ti at 2.09 to 2.18 Å a 1s shift of +1.84 eV from the host's mean line."], "lines": [{"line": "O 1s", "atom": "O2", "which": "an O that is bonded to H, and is on or near a site of its own, 1.0 Å from the nearest part of the defect", "neighbours_in_r²SCAN": "1 H at 0.98 Å and 3 Ti at 2.09 to 2.18 Å", "Bader_charge_in_r²SCAN_e": -1.32, "against": "the line of O in the perfect crystal", "shift_eV": {"r²SCAN": 1.84, "HSE06": 1.9, "PBEsol": 1.68}, "agreement_between_methods": "The three methods agree on the sign. They span 0.22 eV, or 12% of their mean size.", "parts_in_r²SCAN_eV": {"initial_state": 0.87, "screening": 0.97}, "alignment_and_images_included_in_r²SCAN_eV": 0.07, "reference_sites_in_r²SCAN": [{"neighbours": "3 Ti at 1.93 to 1.99 Å", "Bader_charge_e": -1.16}]}, {"line": "Ti 2p", "atom": "Ti8", "which": "of the Ti at and around the defect, the one with the largest initial-state shift, which is on or near a site of its own, 2.6 Å from the nearest part of the defect", "neighbours_in_r²SCAN": "6 O at 1.90 to 2.18 Å", "Bader_charge_in_r²SCAN_e": 2.32, "against": "the line of Ti in the perfect crystal", "shift_eV": {"r²SCAN": 0.16, "HSE06": 0.16, "PBEsol": 0.14}, "agreement_between_methods": "The three methods agree on the sign. They span 0.02 eV, or 13% of their mean size.", "parts_in_r²SCAN_eV": {"initial_state": 0.15, "screening": 0.01}, "alignment_and_images_included_in_r²SCAN_eV": 0.07, "reference_sites_in_r²SCAN": [{"neighbours": "6 O at 1.93 to 1.99 Å", "Bader_charge_e": 2.33}]}], "structure_in_r²SCAN": {"shape": "One H lies between the sites, with 1 O at 0.98 Å.", "largest_force_eV_per_Å": 0.03, "triplet_above_the_closed_shell_at_this_structure_and_k_point_eV": 2.89, "nearest_and_most_shifted_atoms": {"columns": "atom, x, y and z (Å from the defect's middle), Bader charge (e), and initial-state shift (eV; O 1s and Ti 2p) from its own site in the perfect crystal, or for one of the defect's own atoms from its reference", "rows": ["H1 0.000 0.000 0.000 +0.68 –", "O2 -0.001 -0.969 -0.137 -1.32 +0.87", "O3 -1.920 0.629 0.591 -1.18 +0.03", "O4 1.920 0.628 0.592 -1.18 +0.03", "Ti5 2.031 -1.288 0.206 +2.32 -0.03", "Ti6 -2.034 -1.285 0.204 +2.31 -0.03", "O7 -0.001 2.442 -0.223 -1.18 +0.08", "Ti8 0.000 -1.274 -2.298 +2.32 +0.15", "O9 -0.003 0.633 -2.619 -1.17 +0.08", "O10 1.872 -1.300 -1.766 -1.17 +0.11", "O11 -1.874 -1.299 -1.768 -1.17 +0.11", "O12 0.001 0.607 2.965 -1.17 +0.06", "Ti13 1.900 2.519 0.182 +2.33 +0.05", "Ti14 -1.904 2.520 0.180 +2.33 +0.05", "O15 -1.936 -1.264 2.175 -1.16 +0.06", "O16 1.939 -1.266 2.177 -1.16 +0.06", "O17 -1.825 -3.134 0.568 -1.16 +0.14", "O18 3.815 -1.266 -0.219 -1.15 +0.25", "O19 -3.816 -1.263 -0.221 -1.15 +0.25", "O20 0.000 -1.260 -4.195 -1.15 +0.24", "Ti21 -3.785 -1.264 -2.245 +2.33 +0.14", "Ti22 3.787 -1.264 -2.243 +2.33 +0.14"]}, "primitive_cell_Å": ["-3.7775 0.0000 0.0000", "0.0000 -3.7775 0.0000", "1.8888 1.8888 4.7904"], "supercell_matrix": [[2, -1, 2], [1, -2, -2], [4, 1, 1]], "nearest_image_Å": 12.8}, "run_times": ["r²SCAN relaxation in VASP, with core levels, a triplet's single point and Bader charges (163 atoms): 1,407 s on 16 vCPUs (AMD EPYC).", "r²SCAN relaxation of the perfect cell in VASP, with core levels and Bader charges (162 atoms): 393 s on 16 vCPUs (AMD EPYC).", "r²SCAN single point in VASP, and its Bader charges in critic2, 2 runs (162 to 163 atoms): 346 to 432 s each on 16 vCPUs (AMD EPYC).", "r²SCAN single points without a core hole and with each, in VASP, from a semilocal warm-up, 3 runs (162 to 163 atoms): 614 to 1,849 s each on 16 vCPUs (AMD EPYC, Intel Xeon).", "HSE06 single point without a core hole, in VASP, from a semilocal warm-up, 2 runs (162 to 163 atoms): 1,443 to 2,994 s each on 16 vCPUs (AMD EPYC, Intel Xeon).", "HSE06 single point with a core hole, in VASP, from a semilocal warm-up, 4 runs (162 to 163 atoms): 1,610 to 3,804 s each on 16 vCPUs (AMD EPYC, Intel Xeon).", "PBEsol single points without a core hole and with each, in VASP, from a semilocal warm-up, 3 runs (162 to 163 atoms): 368 to 638 s each on 16 vCPUs (AMD EPYC).", "PBEsol single point without a core hole, in VASP, from a semilocal warm-up (162 atoms): 159 s on 16 vCPUs (AMD EPYC)."]}